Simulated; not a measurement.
{"formula": "NaSbP2S6", "space_group": "P2_1/c", "property": "effective masses", "method": {"name": "r²SCAN without spin–orbit coupling or phonons, as the bare bands' conductivity masses, averaged over each edge's carriers at 300 K", "program": "The DFT code and BoltzTraP2 26.3.1", "known_error": "In our tests against HSE06 with spin–orbit coupling, r²SCAN's mean masses were 8% off for the electrons of 12 semiconductors and 13% off for the holes of nine, which were mostly too light."}, "notes": ["The layers lie in the bc plane.", "A carrier's mass is the harmonic mean over directions.", "The distance to the next band is the least at one k-point, among the states within 0.1 eV of the edge.", "Spin–orbit coupling on its heavy atoms can change the masses markedly.", "Spin–orbit coupling splits a degenerate valence top, and can make the holes' density-of-states mass lighter.", "Coordinates of k are in the reciprocal axes of the conventional cell.", "The remaining notes are on the crystal's structure and ground state.", "The gap in r²SCAN is typically 20 to 30% too narrow, by our tests."], "values": {"electron_mass_mₑ": 1.2, "electron_masses_by_direction_mₑ": {"along c": 0.57, "along b": 2.0, "normal to the bc plane": 5.1}, "electron_mass_within_layers_mₑ": 0.89, "electron_density_of_states_mass_mₑ": 2.4, "effective_density_of_conduction_states_at_300_K_per_cm3": 9.1e+19, "conduction_bottom_at": "near k = (0, 0.17, 0)", "distance_to_the_next_conduction_band_eV": 0.05, "hole_mass_mₑ": 2.3, "hole_masses_by_direction_mₑ": {"along b": 1.6, "at 9° from the normal to the ab plane": 2.5, "at 9° from a": 3.8}, "hole_mass_within_layers_mₑ": 2.0, "hole_density_of_states_mass_mₑ": 3.1, "effective_density_of_valence_states_at_300_K_per_cm3": 1.4e+20, "valence_top_at": "zone-boundary point k = (0.5, 0.5, 0)", "distance_to_the_next_valence_band_eV": 0.0}, "structure": {"cell": {"a": 11.386, "b": 7.312, "c": 11.785, "beta": 109.06}, "sites": [["Na", "4e", 0.0949, 0.1127, 0.3805], ["Sb", "4e", 0.3639, 0.655, 0.6779], ["P", "4e", 0.252, 0.1227, 0.7024], ["P", "4e", 0.2555, 0.5993, 0.3345], ["S", "4e", 0.0776, 0.2108, 0.6334], ["S", "4e", 0.1569, 0.6942, 0.7239], ["S", "4e", 0.1858, 0.502, 0.4562], ["S", "4e", 0.3193, 0.5098, 0.0817], ["S", "4e", 0.3738, 0.192, 0.3043], ["S", "4e", 0.4345, 0.6932, 0.3907]], "relaxed_in": "r²SCAN", "starting_structure": "a calculated one from the Materials Project"}, "ground_state": {"method": "r²SCAN", "program": "dft", "energy_above_hull_meV_per_atom": 0, "magnetic_order": "none"}, "notes_on_the_results": {"notes": ["Two bands meet at the valence top, to within 5 meV."]}, "run_times": {"this_property": ["r²SCAN single point with band energies, 6 runs (40 atoms, 12 k-points): from 10 s (bands at 2 k-points) to 2.2 min (bands at 320 k-points) on 16 vCPUs (AMD EPYC), summing to 7.0 min.", "BoltzTraP2, band interpolation and Boltzmann transport (40 atoms, 14 bands, 392 irreducible k-points): 5 s on 4 vCPUs (AMD EPYC).", "Together these used 1.9 vCPU-hours."]}}